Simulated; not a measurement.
{"formula": "HfPdGa2", "space_group": "Cmcm", "property": "optical response and colour of a metal", "method": {"name": "r²SCAN", "program": "dft", "known_error": "In our tests on 21 metals, its reflectance near 633 nm missed the measured one by 4 percentage points in the median, but by 19 to 28 in copper, TiN and AuAl₂, and in an earlier test by 38 in VN."}, "notes": ["The spectrum is that of independent particles, without local fields or spin–orbit coupling. The free electrons' damping isn't calculated, but taken as 0.1 eV. The transitions between bands are smeared by 0.1 eV, and their lifetimes, which would smooth peaks and dips, are left out.", "A reflectance is a flat surface's at normal incidence, and the colour is that of its mirror reflection in daylight. They and ε are means over polarisations. The film is free-standing and has that mean ε, and the sunlight is AM1.5G. The sphere is far smaller than the wavelength, and a value for a range is a mean over photon energy.", "The lowest plasmon is taken as the first energy at which ε₁ rises through zero with an ε₂ under 2, or under 5 if that zero is sharp. The strongest peak of energy loss can lie far higher. Over 8 eV ε₁ often grazes zero, so the plasmon can be many eV wide, and another zero could have counted. Its energy hasn't been tested against measurement."], "caution": "The crystal's structure or ground state is in some doubt; see the notes after the results.", "values": {"unscreened_plasma_energy_of_free_electrons_eV": 4.18, "least_unscreened_plasma_energy_over_polarisations_eV": 3.45, "polarisation_of_plasmon_and_onset": "along b", "lowest_plasmon_eV": 14.73, "interband_onset_eV": null, "reflectance_percent": {"450 nm": 50, "550 nm": 51, "633 nm": 54, "650 nm": 54}, "permittivity_at_633_nm": {"ε1": 2.1, "ε2": 23}, "interband_ε2": {"0.5 eV": 18, "0.75 eV": 18, "1 eV": 20, "1.25 eV": 32, "1.5 eV": 29, "2 eV": 22, "3 eV": 15, "5 eV": 13}, "colour_CIELAB": {"L*": 77, "a*": 2, "b*": 2, "C*": 3}, "sunlight_absorbed_by_an_opaque_piece_percent": 46, "daylight_through_a_10_nm_film_percent": 23, "width_of_hyperbolic_range_eV": 0.0, "absorption_of_a_small_sphere_in_water_um2_per_um3": {"400 to 700 nm": 13, "700 to 1350 nm": 4.5}, "mean_interband_ε2_from_800_to_2500_nm": 23}, "structure": {"cell": {"a": 4.204, "b": 9.9, "c": 6.321}, "sites": [["Hf", "4c", 0, 0.0772, 0.25], ["Pd", "4c", 0, 0.7927, 0.25], ["Ga", "8f", 0, 0.3766, 0.0483]], "relaxed_in": "r²SCAN", "starting_structure": "a calculated one from the Alexandria database"}, "ground_state": {"method": "r²SCAN", "program": "dft", "energy_above_hull_meV_per_atom": 16, "magnetic_order": "none"}, "notes_on_the_results": {"notes": ["The free electrons' plasma energy is 4.18 eV (4.3 along a, 4.7 along b and 3.5 along c). The plasmon is given for light polarised along b, where the crystal conducts best. That polarisation's ε₁ first rises through zero at 0.88 eV, but with an ε₂ of 18 that is too damped to count as a plasmon. The lowest zero that is sharp, or has little loss, is the plasmon at 14.73 eV.", "Up to 8 eV, the mean ε₂ of the transitions between bands has a local peak of 34 at 1.4 eV. For light polarised along b, the ε₂ of the transitions between bands is already over 1 at 0.3 eV, the lowest energy that is looked at, so no onset is given. A clear window, in which it stays under 1 just above the plasmon, is looked for only where the plasmon lies under 5 eV.", "At 633 nm, depending on the polarisation, it reflects 55% along a, 53% along b and 56% along c, a contrast of 3 points.", "The absorption of a small sphere of it in water has no strong, clear peak between 0.5 and 5 eV, but rises to 41 μm² per μm³ by 5 eV. The sphere's plasmon needs ε₁ near −3.5 and a small ε₂.", "From 2.43 eV to 3.92 eV, ε₁ is negative for one polarisation and positive for another, and that is the widest of several such stretches. But to count as hyperbolic it has to be larger in size than ε₂ in both, and no such range is 0.05 eV wide. Within that stretch it comes nearest at 2.92 eV, where ε is 5.0 + 15i along a, −4.2 + 15i along b and 0.86 + 19i along c.", "The remaining notes are on the crystal's structure and ground state.", "The crystal lies 16 meV per atom above another structure of this formula, one from Alexandria in space group Pnma."]}, "run_times": {"this_property": ["r²SCAN single point with independent-particle optics (8 atoms, 480 k-points, 240-point k-mesh for the optics, 132 bands, k·p interpolation between the k-points): 3.5 min on 4 vCPUs (Intel Xeon)."]}}